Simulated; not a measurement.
{"formula": "Zr3TiGa2", "space_group": "Cmmm", "property": "altermagnetism and spin splitting", "method": {"name": "r²SCAN", "program": "dft", "known_error": "Its classing of a given order agreed with a second analysis for all 137 antiferromagnets in our tests, so it is as sure as the calculated order and structure."}, "notes": ["In the calculated order, spins are opposed in all of the Ti–Ti pairs at 3.74 Å and in none at 4.41 Å. The real crystal's pattern can be another.", "The remaining notes are on the crystal's structure and ground state.", "r²SCAN can give a metal moments that are too large, or that the real one lacks, and can choose the wrong order."], "values": {"is_altermagnet": false, "largest_spin_moment_within_a_sphere_μB": 1.27}, "structure": {"cell": {"a": 4.412, "b": 14.004, "c": 3.743}, "sites": [["Zr", "2a", 0, 0, 0], ["Zr", "4i", 0, 0.3259, 0], ["Ti", "2c", 0.5, 0, 0.5], ["Ga", "4j", 0, 0.1527, 0.5]], "relaxed_in": "r²SCAN", "starting_structure": "a calculated one from the Alexandria database"}, "ground_state": {"method": "r²SCAN", "program": "dft", "energy_above_hull_meV_per_atom": 84, "magnetic_order": "antiferromagnetic"}, "notes_on_the_results": {"notes": ["It isn't an altermagnet, since a translation takes one spin's atoms to the other's, which makes the two spins' bands the same at every k-point. None of the orders that were searched is one."]}}